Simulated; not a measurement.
{"formula": "La3Mg2Au3Sn", "space_group": "Amm2", "property": "electric field gradients and quadrupole couplings", "method": {"name": "r²SCAN", "program": "dft", "known_error": "These runs use's own PAW data, which differ from the ground state's."}, "notes": ["The gradients are for atoms at rest. Vzz is the tensor's principal value of largest size. A coupling is the size of eQVzz/h, for the isotope's tabulated quadrupole moment Q (Stone, IAEA, INDC(NDS)-0833, 2021). A site's number counts its element's sites in the structure's order.", "Spin–orbit coupling is left out, which can move the gradients at and beside Au and Sn. In our tests it moved some heavy elements' by next to nothing, and Bi's in Bi₂Se₃ by over half."], "caution": "Some of these results are doubtful; see the notes after them.", "values": {"sites": {"La1": {"Vzz_1e21_V_per_m2": 7.34, "asymmetry": 0.16, "isotope": "139La", "quadrupole_coupling_size_MHz": 36.6, "highest_NQR_line_MHz": 7.82}, "La2": {"Vzz_1e21_V_per_m2": -3.22, "asymmetry": 0.14, "isotope": "139La", "quadrupole_coupling_size_MHz": 16.0, "highest_NQR_line_MHz": 3.43}, "Mg": {"Vzz_1e21_V_per_m2": -0.41, "asymmetry": 0.58, "isotope": "25Mg", "quadrupole_coupling_size_MHz": 2.0, "highest_NQR_line_MHz": 0.566}, "Au1": {"Vzz_1e21_V_per_m2": 7.02, "asymmetry": 0.72, "Vzz_axis": "along c (towards a neighbouring La)", "isotope": "197Au", "quadrupole_coupling_size_MHz": 92.8, "highest_NQR_line_MHz": 50.3}, "Au2": {"Vzz_1e21_V_per_m2": 24.4, "asymmetry": 0.86, "Vzz_axis": "along a", "isotope": "197Au", "quadrupole_coupling_size_MHz": 323, "highest_NQR_line_MHz": 180}, "Sn": {"Vzz_1e21_V_per_m2": 12.5, "asymmetry": 0.21}}}, "structure": {"cell": {"a": 4.36, "b": 13.253, "c": 7.892}, "sites": [["La", "2a", 0, 0, 0], ["La", "4d", 0, 0.2023, 0.3694], ["Mg", "4e", 0.5, 0.119, 0.6966], ["Au", "2a", 0, 0, 0.6049], ["Au", "4e", 0.5, 0.1722, 0.0642], ["Sn", "2b", 0.5, 0, 0.3395]], "relaxed_in": "r²SCAN", "starting_structure": "a guess, made by putting other elements into another crystal's structure, and relaxing or resizing it with learned potentials"}, "ground_state": {"method": "r²SCAN", "program": "dft", "energy_above_hull_meV_per_atom": 0, "magnetic_order": "none"}, "notes_on_the_results": {"notes": ["By Löwdin's projections in the DFT code, Au1's d orbitals hold 9.67 electrons, and dxy + dx²−y² − (dxz + dyz)/2 − dz² is +0.04, with z along the axis of Vzz; Au2's d orbitals hold 9.60 electrons, and dxy + dx²−y² − (dxz + dyz)/2 − dz² is +0.03, with z along the axis of Vzz. These counts move charge from anions to cations, so they compare only between sites with like neighbours, and to about 0.03 electron. A positive imbalance makes Vzz more positive, but uneven p orbitals, which aren't counted, often outweigh it.", "The gradient at Au1 and Au2 is less sure than the known error says. Those of linear gold(I) were 11 to 38% too small, and those of square-planar gold(III) up to 1.9 mm/s off, most of all where the measured one is near zero.", "At La1, La2, Mg and Sn, a coarser mesh of k-points may change the gradient by up to a quarter, or by 0.04 × 10²¹ V/m² where it is small.", "Where the asymmetry is near 1, Vzz's sign and axis say little."]}, "run_times": {"this_property": ["r²SCAN single point with electric field gradients (9 atoms, 1,792 k-points): 89 s on 16 vCPUs (Intel Xeon).", "r²SCAN single point with electric field gradients on a coarser k-mesh as a check (9 atoms, 864 k-points): 2.1 min on 4 vCPUs (Intel Xeon).", "r²SCAN single point (9 atoms, 384 k-points): 60 s on 4 vCPUs (AMD EPYC).", "Together these used 36 vCPU-minutes."]}}